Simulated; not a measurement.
{"formula": "BaSi4O9", "space_group": "P321", "property": "point defect", "of": {"defect": "O vacancy", "site": ["O", "6g", 0.1114, 0.7863, 0.33]}, "method": {"name": "DD-RSH-CAM supercell at one k-point, with the atoms held where r²SCAN left them after a search in PBEsol, and corrected for its size", "program": "VASP 6.6.1, with our DFT code for the band gap and the permittivities, and pydefect 0.10.1 for the correction", "known_error": "Seven anion vacancies' levels were 0.2 eV from measured ones on average."}, "notes": ["In our tests on nine oxides of Zn, Cd or main-group metals, DD-RSH-CAM's gap was always wider than the measured one, by 0.7 eV on average. So this gap may be too wide, and levels may lie nearer one edge or both than is given.", "The remaining notes are on the crystal's structure and ground state.", "The measured crystal that matches it was made under high pressure, and may be only metastable at normal pressure.", "A real form can lie above another if it is made at high pressure or temperature. DFT can also misrank two forms, as r²SCAN puts rutile above anatase, and hcp Co above bcc.", "The gap in r²SCAN is typically 20 to 30% too narrow, by our tests."], "caution": "Some of these results are doubtful; see the notes after them.", "values": {"host_band_gap_eV": 8.71, "stable_charges": [2, 0, -1, -2], "transition_levels": [{"charges": "+2/0", "above_valence_band_eV": 5.32, "below_conduction_band_eV": 3.39}, {"charges": "0/-1", "above_valence_band_eV": 7.67, "below_conduction_band_eV": 1.04}, {"charges": "-1/-2", "above_valence_band_eV": 7.93, "below_conduction_band_eV": 0.78}]}, "structure": {"cell": {"a": 11.266, "c": 4.487}, "sites": [["Ba", "3e", 0.3343, 0, 0], ["Si", "1a", 0, 0, 0], ["Si", "2d", "1/3", "2/3", 0.9032], ["Si", "3f", 0.8188, 0, 0.5], ["Si", "6g", 0.1477, 0.6649, 0.4125], ["O", "3f", 0.5289, 0, 0.5], ["O", "6g", 0.0713, 0.1491, 0.7657], ["O", "6g", 0.1114, 0.7863, 0.33], ["O", "6g", 0.186, 0.6018, 0.1308], ["O", "6g", 0.2586, 0.7406, 0.6759]], "relaxed_in": "r²SCAN", "starting_structure": "a measured one from the Crystallography Open Database"}, "ground_state": {"method": "r²SCAN", "program": "our DFT code", "energy_above_hull_meV_per_atom": 30, "magnetic_order": "none"}, "notes_on_the_results": {"notes": ["Charges from +2 to −2 were calculated, in a supercell of 126 atoms whose images lie 11.3 Å apart. There, at one mean-value k-point, away from Γ, VASP relaxed 15 defect structures with PBEsol, and then, with r²SCAN, the best at each charge that the defect held. A relaxation stops, often at its first step in the second functional, once it is predicted to gain under 4 meV more in the first or 8 meV in the second, and that gain is counted. One that runs out of steps may have up to 50 meV left. The size correction (after Kumagai and Oba) uses a static permittivity of 8.3 to 9.2 by axis. Of three sites it is on the one that is lowest at a charge of +2, by 0.19 and 0.81 eV in PBEsol. Its other charges were started only there, and on another site its levels may differ. Of the five sites that O has, only three were calculated.", "VASP then ran DD-RSH-CAM on five of the defect's structures and on the perfect cell, with the atoms held. Those are the states that were stable in r²SCAN or might become so, and the hybrid hasn't tested any other charge. The valence-band top is the perfect cell's highest level, moved by r²SCAN's step from its k-point to the true top, and the gap of 8.7 eV is DD-RSH-CAM's by our DFT code. DD-RSH-CAM's share of exact exchange falls from 100% at short range to 35% at long range, which is the inverse of the crystal's electronic permittivity, and is half way between at 0.3 Å.", "As the Fermi level rises through the gap, the defect's charge goes from +2 to 0, then −1, then −2. (+2/0) lies 5.32 eV above the valence-band top and 3.39 eV below the conduction-band bottom. It takes more than one electron at once (negative U), and there the charge +1 lies 0.64 eV higher. (0/−1) lies 7.67 eV above the valence-band top and 1.04 eV below the conduction-band bottom. (−1/−2) lies 7.93 eV above the valence-band top and 0.78 eV below the conduction-band bottom.", "Counting from the valence-band top, the study from r²SCAN's energies, in HSE06's gap of 6.5 eV, has (+2/0) at 3.50 eV; (0/−1) at 5.98 eV; (−1/−2) at 6.36 eV. That puts (+2/0) 2.95 eV, (0/−1) 0.48 eV and (−1/−2) 0.09 eV below HSE06's conduction-band bottom.", "At a charge of +2, its 2 nearest Si (at first 1.66 Å away) move about 0.75 Å outwards. At a charge of 0, its 2 nearest Si (at first 1.66 Å away) move about 0.15 Å inwards. At a charge of −1, with one unpaired electron and 69% of the atoms' spin on two Si and one O, its 2 nearest Si (at first 1.66 Å away) move by 0.1 to 0.3 Å inwards. At a charge of −2, its 2 nearest Si (at first 1.66 Å away) move about 0.15 Å inwards.", "At a charge of −2, DD-RSH-CAM leaves a force of 0.8 eV/Å, net of any in the perfect cell, on an atom, so that state might gain up to some tenths of an eV by relaxing.", "The remaining notes are on the crystal's structure and ground state.", "The crystal's relaxation began in space group P3 with 42 atoms in the primitive cell, and ended within 0.03 Å of the higher symmetry of space group P321.", "Another structure of this formula, one from the Materials Project in space group P-6c2, lies 21 meV per atom below the crystal."]}, "run_times": {"this_property": ["Our DFT code, r²SCAN DFPT permittivity and Born charges with their ground state (42 atoms, 20 k-points, further k-points of its own for the field's response): 3.2 min on 4 vCPUs (Intel Xeon Platinum 8124M).", "Our DFT code, RPA@r²SCAN dielectric matrix at one q-point with its ground state (42 atoms, 2 k-points, 2,058 empty bands, 150 eV screening cutoff): 2.1 min on 16 vCPUs (AMD EPYC).", "Our DFT code, DD-RSH-CAM single point (42 atoms, 20 k-points): 2.8 min on 16 vCPUs (AMD EPYC).", "Our DFT code, DD-RSH-CAM's screened stand-in single point with band energies (42 atoms, 20 k-points, bands at 1 k-point): 2.8 min on 16 vCPUs (AMD EPYC).", "Our DFT code, r²SCAN single point (42 atoms, 20 k-points): 67 s on 4 vCPUs (AMD EPYC 7R43).", "Our DFT code, HSE06 single point with band energies (42 atoms, 20 k-points, bands at 1 k-point): 3.0 min on 16 vCPUs (AMD EPYC).", "Our DFT code, r²SCAN single point with band energies (42 atoms, 45 k-points, bands at 4 k-points): 14 s on 16 vCPUs (AMD EPYC).", "Our DFT code, r²SCAN DFPT Γ-point phonons, permittivity and Born charges with their ground state (42 atoms, 20 k-points, further k-points of its own for the field's response): 2.5 min on 16 vCPUs (AMD EPYC).", "pydefect, finite-size charge corrections, 20 runs: 2 to 4 s each on 4 vCPUs (AMD EPYC), summing to 55 s.", "Its runs, timed or not, include those on the perfect crystal, and the semilocal search for the defect's structures."]}}